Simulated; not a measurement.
{"material": "Ni₂Si on 6H-SiC(000-1)", "family": "contacts to silicon carbide", "design": {"semiconductor": "6H-SiC", "face": "(000-1)", "contact": "Ni2Si"}, "name": "Ni₂Si on 6H-SiC(000-1)", "semiconductor": "6H-SiC", "semiconductor_face": "(000-1)", "contact": "Ni2Si", "contact_structure": "Co₂Si type", "contact_space_group": "Pnma", "spin": "none, so any magnetic order is left out", "terminating_element": null, "segregated_element": null, "method": "Periodic cells of alternating semiconductor and contact, each with two interfaces and its own orientation of the contact, which takes the strain. The learned potential PET-MAD chose each cell's endings and arrangement. Our DFT code then relaxed all but the semiconductor's middle in r²SCAN (PAW, 480 eV). A barrier joins r²SCAN's Fermi level to the bulk's HSE06 band edges through the electrostatic potential in that middle, with spin–orbit coupling in the valence edge. It is the named face's, and the interface energy is the mean of that face's and the opposite one's. The interface energy is against the bulk semiconductor and the strained contact, whose strain energy is the learned potential's, at the chemical potentials given, which are in the middle of any range that is left free, and against the pure element for any added atoms. That with no reservoir has each cell at the potentials that favour it least, of those that the two crystals allow. A relaxation has settled once its forces are under 0.12 eV/Å and the next step promises under 0.03 eV, or once they are under 0.35 eV/Å and two steps have gained under 0.03 eV.", "check_against_measurements": {"summary": "This method failed its comparison with measurements on such contacts. Against 8 published barriers of cleanly laid or reacted contacts on bare 6H-SiC, it was 0.39 eV off (root mean square), and 0.18 eV too high on average. Seven more, on oxygen-covered 3C-SiC, were 0.71 eV too low. Over all 15, the difference between two contacts was 0.51 eV off, which is worse than the 0.41 eV of predicting none, and had the right sign in only 12 of 23 pairs that differ by 0.2 eV or more. Most compounds, and interface energies, are unchecked. The calculated gaps are 0.11 to 0.14 eV under the measured ones in Hara's thesis (Kyoto University). So these values are this method's, and aren't known to be a real contact's.", "properties": {}}, "notes": ["with one cell, the barrier is that of the arrangement found, and another search could give a different one", "on this polar face the barrier is rough, as the potential's slope in the semiconductor's middle is followed in a straight line to the face", "every interface is clean and at 0 K; the search lets the outer 3 to 4 Å of each crystal mix, which for a reactive metal can take up most or all of the contact, as that may be only 11 Å thick", "the search is short and can miss the lowest arrangement, and the barriers have no image lowering or band bending", "the k-mesh is shifted to leave out the zone's centre, so states at a band's very edge aren't sampled; a negative barrier means that the Fermi level lies in the band, and its size is rough", "VASP supplied the band edges' small steps from the k-mesh to the true extrema, and the spin–orbit shift", "the search could add or remove outer atoms, so the element that meets the contact needn't be the one that usually ends this face"], "electron_barrier_eV": 0.81, "hole_barrier_eV": 2.1, "hse06_band_gap_eV": 2.91, "interface_energy_J_per_m2": 1.85, "interface_energy_with_no_reservoir_J_per_m2": 2.2, "values_are": "means over the cells", "cells_without_a_result": 0, "barrier_standard_error_eV": 0.27, "barrier_standard_error_is": "from the 0.27 eV by which such a contact's cells usually scatter", "chemical_potentials_against_the_elements_eV": {"Si": -0.36, "C": -0.36, "Ni": -0.62}, "cells": [{"contact_face": "(011)", "contact_strains_percent": [0.9, -6.5], "area_angstrom2": 73.8, "formula": "C72Ni64Si113", "electron_barrier_eV": 0.81, "hole_barrier_eV": 2.1, "interface_energy_J_per_m2": 1.85, "rough_electron_barrier_at_the_opposite_face_eV": 1.23, "k_mesh": [4, 4, 1], "largest_force_eV_per_angstrom": 0.044, "relaxation_settled": true, "thickest_mixed_layer_angstrom": 0.0, "contact_atoms": 96, "contact_atoms_over_3.6_angstrom_from_the_semiconductors": 67, "structure_from_the_learned_potential": {"lattice_angstrom": [[9.23, 0.0, 0.0], [4.615, 7.993, 0.0], [4.175, -0.568, 36.11]], "species": ["Ni", "Ni", "Ni", "Ni", "Ni", "Ni", "Ni", "Ni", "Ni", "Ni", "Si", "Si", "Si", "Si", "Ni", "Si", "Si", "Ni", "Ni", "Si", "Si", "Ni", "Ni", "Ni", "Ni", "Si", "Si", "Si", "Si", "Si", "Si", "Si", "Si", "Si", "C", "C", "C", "C", "C", "C", "C", "C", "C", "Si", "Si", "Si", "Si", "Si", "Si", "Si", "Si", "Si", "C", "C", "C", "C", "C", "C", "C", "C", "C", "Si", "Si", "Si", "Si", "Si", "Si", "Si", "Si", "Si", "C", "C", "C", "C", "C", "C", "C", "C", "C", "Si", "Si", "Si", "Si", "Si", "Si", "Si", "Si", "Si", "C", "C", "C", "C", "C", "C", "C", "C", "C", "Si", "Si", "Si", "Si", "Si", "Si", "Si", "Si", "Si", "C", "C", "C", "C", "C", "C", "C", "C", "C", "Si", "Si", "Si", "Si", "Si", "Si", "Si", "Si", "Si", "C", "C", "C", "C", "C", "C", "C", "C", "C", "Si", "Si", "Si", "Si", "Si", "Si", "Si", "Si", "Si", "C", "C", "C", "C", "C", "C", "C", "C", "C", "Si", "Si", "Si", "Si", "Si", "Si", "Si", "Si", "Si", "C", "C", "C", "C", "C", "C", "C", "C", "C", "Si", "Si", "Si", "Si", "Si", "Si", "Si", "Si", "Si", "Ni", "Ni", "Ni", "Ni", "Ni", "Ni", "Ni", "Ni", "Ni", "Ni", "Ni", "Si", "Si", "Si", "Si", "Si", "Si", "Si", "Si", "Ni", "Ni", "Ni", "Ni", "Ni", "Ni", "Ni", "Ni", "Ni", "Ni", "Ni", "Ni", "Ni", "Ni", "Ni", "Ni", "Si", "Si", "Si", "Si", "Si", "Si", "Si", "Si", "Ni", "Ni", "Ni", "Ni", "Ni", "Ni", "Ni", "Ni", "Ni", "Ni", "Ni", "Ni", "Ni", "Ni", "Ni", "Ni", "Si", "Si", "Si", "Si", "Si", "Si", "Si", "Si", "Ni", "Ni", "Ni", "Ni"], "cartesian_positions_angstrom": [[12.248, 5.612, -15.045], [5.248, 1.575, -14.973], [9.884, 2.364, -14.932], [7.613, 6.342, -14.883], [8.022, 3.917, -14.926], [5.691, 7.931, -14.814], [3.67, 3.348, -14.665], [10.638, 7.336, -14.552], [7.569, 1.577, -14.042], [5.339, 5.555, -13.996], [2.473, 1.468, -13.684], [6.019, 3.368, -13.673], [9.596, 5.358, -13.664], [12.872, 7.424, -13.658], [10.976, 3.593, -12.814], [6.586, 7.137, -12.819], [8.732, 3.113, -12.829], [8.856, 7.332, -12.732], [7.478, 4.945, -12.719], [3.799, 4.521, -12.699], [5.989, 0.773, -12.662], [9.617, 1.09, -12.652], [4.155, 2.196, -12.489], [11.337, 6.17, -12.354], [4.604, 6.484, -11.83], [10.781, 4.396, -10.491], [7.68, 4.444, -10.484], [9.177, 7.122, -10.452], [9.241, 1.758, -10.448], [6.114, 1.717, -10.416], [3.162, 1.821, -10.402], [4.595, 4.421, -10.36], [12.259, 7.121, -10.333], [6.192, 7.148, -10.299], [10.721, 6.196, -9.816], [6.152, 3.528, -9.834], [9.22, 3.548, -9.812], [1.59, 0.935, -9.778], [7.695, 0.896, -9.768], [7.685, 6.201, -9.743], [4.616, 6.225, -9.734], [3.064, 3.576, -9.712], [4.616, 0.861, -9.694], [9.23, 3.555, -7.906], [6.151, 3.544, -7.9], [10.757, 6.21, -7.888], [7.692, 0.894, -7.874], [1.557, 0.909, -7.867], [7.692, 6.212, -7.861], [3.072, 3.562, -7.846], [4.614, 0.879, -7.839], [4.617, 6.227, -7.848], [7.691, 2.67, -7.266], [9.229, 5.323, -7.256], [6.15, 5.319, -7.256], [0.011, 0.014, -7.256], [10.776, 7.983, -7.248], [12.302, 5.342, -7.248], [10.762, 2.676, -7.244], [4.617, 2.667, -7.244], [7.688, 7.988, -7.233], [0.004, 0.006, -5.352], [1.535, 2.668, -5.349], [3.074, 5.335, -5.348], [3.075, -0.001, -5.343], [4.619, 2.666, -5.35], [6.154, 5.324, -5.353], [6.158, -0.004, -5.351], [7.692, 2.668, -5.36], [9.231, 5.326, -5.354], [7.694, 0.89, -4.724], [9.228, 3.552, -4.72], [10.766, 6.216, -4.718], [1.539, 0.892, -4.717], [3.077, 3.555, -4.722], [4.617, 6.219, -4.723], [4.618, 0.887, -4.721], [6.155, 3.552, -4.72], [7.692, 6.214, -4.722], [7.692, 0.888, -2.831], [9.23, 3.553, -2.831], [10.768, 6.217, -2.831], [1.538, 0.888, -2.831], [3.077, 3.553, -2.831], [4.615, 6.217, -2.831], [4.615, 0.888, -2.831], [6.153, 3.553, -2.831], [7.692, 6.217, -2.831], [6.153, 1.776, -2.204], [7.692, 4.441, -2.204], [9.23, 7.105, -2.204], [9.23, 1.776, -2.204], [10.768, 4.441, -2.204], [12.307, 7.105, -2.204], [3.077, 1.776, -2.204], [4.615, 4.441, -2.204], [6.153, 7.105, -2.204], [6.153, 1.776, -0.317], [7.692, 4.441, -0.317], [9.23, 7.105, -0.317], [9.23, 1.776, -0.317], [10.768, 4.441, -0.317], [12.307, 7.105, -0.317], [3.077, 1.776, -0.317], [4.615, 4.441, -0.317], [6.153, 7.105, -0.317], [0.0, 0.0, 0.307], [1.538, 2.664, 0.307], [3.077, 5.329, 0.307], [3.077, 0.0, 0.307], [4.615, 2.664, 0.307], [6.153, 5.329, 0.307], [6.153, 0.0, 0.307], [7.692, 2.664, 0.307], [9.23, 5.329, 0.307], [0.0, 0.0, 2.2], [1.538, 2.664, 2.2], [3.077, 5.329, 2.2], [3.077, 0.0, 2.2], [4.615, 2.664, 2.2], [6.153, 5.329, 2.2], [6.153, 0.0, 2.2], [7.692, 2.664, 2.2], [9.23, 5.329, 2.2], [6.153, 1.776, 2.831], [7.692, 4.441, 2.831], [9.23, 7.105, 2.831], [9.23, 1.776, 2.831], [10.768, 4.441, 2.831], [12.307, 7.105, 2.831], [3.077, 1.776, 2.831], [4.615, 4.441, 2.831], [6.153, 7.105, 2.831], [6.15, 1.775, 4.718], [7.687, 4.436, 4.697], [9.238, 7.104, 4.724], [9.223, 1.765, 4.701], [10.774, 4.446, 4.719], [12.302, 7.099, 4.725], [3.084, 1.78, 4.716], [4.615, 4.443, 4.719], [6.147, 7.1, 4.707], [7.679, 0.878, 5.357], [9.228, 3.545, 5.303], [10.776, 6.217, 5.402], [1.541, 0.887, 5.316], [3.081, 3.562, 5.364], [4.606, 6.214, 5.374], [4.621, 0.885, 5.372], [6.153, 3.554, 5.348], [7.69, 6.212, 5.315], [9.228, 3.522, 7.156], [7.676, 6.215, 7.175], [1.557, 0.895, 7.177], [6.158, 3.558, 7.233], [7.668, 0.878, 7.244], [3.081, 3.568, 7.253], [4.613, 0.879, 7.268], [4.607, 6.214, 7.273], [10.78, 6.214, 7.318], [9.208, 5.295, 7.788], [1.548, 2.666, 7.803], [7.688, 2.656, 7.819], [7.682, 7.979, 7.826], [0.015, 0.024, 7.819], [6.156, 5.331, 7.849], [4.62, 2.672, 7.86], [6.14, 0.001, 7.98], [3.086, 5.32, 7.999], [9.026, 5.094, 9.599], [0.203, 0.318, 9.639], [10.483, 2.655, 9.669], [7.982, 2.606, 9.687], [7.493, 7.698, 9.703], [6.299, 5.624, 9.722], [4.634, 2.704, 9.721], [6.035, 0.101, 9.938], [3.192, 5.193, 9.97], [4.133, 0.941, 11.01], [2.961, 2.993, 11.109], [6.247, 2.316, 11.15], [7.64, 4.366, 11.185], [5.071, 4.414, 11.159], [9.05, 6.584, 11.166], [4.81, 6.775, 11.209], [7.991, 0.784, 11.19], [10.338, 4.443, 11.206], [11.552, 6.632, 11.549], [1.578, 0.976, 11.343], [9.086, 2.515, 12.305], [6.897, 6.309, 12.382], [5.726, 0.459, 12.494], [3.185, 4.739, 12.535], [6.348, 3.878, 13.137], [3.255, 1.536, 13.104], [13.329, 7.915, 13.179], [10.113, 5.619, 13.189], [10.939, 3.206, 13.391], [8.618, 7.33, 13.488], [7.233, 1.782, 13.471], [4.906, 5.769, 13.495], [8.607, 4.017, 13.94], [6.292, 7.996, 13.909], [11.284, 7.405, 14.23], [4.281, 3.447, 14.153], [11.894, 5.148, 14.755], [5.029, 1.215, 14.698], [9.342, 1.716, 14.698], [7.033, 5.722, 14.71], [4.242, 7.293, 15.442], [6.517, 3.302, 15.394], [9.57, 5.918, 15.437], [2.66, 1.93, 15.386], [10.317, 3.621, 15.67], [8.018, 7.645, 15.69], [4.882, 5.103, 15.729], [7.204, 1.125, 15.734], [11.581, 6.391, 16.604], [4.651, 2.393, 16.571], [7.88, 4.786, 16.574], [0.974, 0.805, 16.571], [3.132, 4.027, 16.888], [5.442, 0.04, 16.872], [8.555, 2.65, 16.866], [6.254, 6.651, 16.868], [10.089, 4.798, 17.649], [3.163, 0.816, 17.633], [8.071, 0.271, 17.656], [5.77, 4.265, 17.636], [4.138, 6.007, 18.012], [6.432, 2.003, 17.995], [1.506, 2.513, 18.017], [8.452, 6.513, 18.003], [1.022, 0.123, 18.848], [7.958, 4.111, 18.832], [11.067, 6.747, 18.904], [4.143, 2.763, 18.876], [2.598, 4.503, 19.15], [4.9, 0.49, 19.156], [6.359, 5.942, 19.105], [8.662, 1.942, 19.128], [13.122, 7.16, 19.998], [6.179, 3.182, 19.948], [9.331, 5.633, 19.912], [2.416, 1.615, 19.874], [4.67, 4.856, 20.182], [6.963, 0.832, 20.168], [9.969, 3.47, 20.186], [7.671, 7.444, 20.181]]}, "structure_relaxed_in_r2scan": {"lattice_angstrom": [[9.23, 0.0, 0.0], [4.615, 7.993, 0.0], [4.203, -0.639, 36.136]], "species": ["Ni", "Ni", "Ni", "Ni", "Ni", "Ni", "Ni", "Ni", "Ni", "Ni", "Si", "Si", "Si", "Si", "Ni", "Si", "Si", "Ni", "Ni", "Si", "Si", "Ni", "Ni", "Ni", "Ni", "Si", "Si", "Si", "Si", "Si", "Si", "Si", "Si", "Si", "C", "C", "C", "C", "C", "C", "C", "C", "C", "Si", "Si", "Si", "Si", "Si", "Si", "Si", "Si", "Si", "C", "C", "C", "C", "C", "C", "C", "C", "C", "Si", "Si", "Si", "Si", "Si", "Si", "Si", "Si", "Si", "C", "C", "C", "C", "C", "C", "C", "C", "C", "Si", "Si", "Si", "Si", "Si", "Si", "Si", "Si", "Si", "C", "C", "C", "C", "C", "C", "C", "C", "C", "Si", "Si", "Si", "Si", "Si", "Si", "Si", "Si", "Si", "C", "C", "C", "C", "C", "C", "C", "C", "C", "Si", "Si", "Si", "Si", "Si", "Si", "Si", "Si", "Si", "C", "C", "C", "C", "C", "C", "C", "C", "C", "Si", "Si", "Si", "Si", "Si", "Si", "Si", "Si", "Si", "C", "C", "C", "C", "C", "C", "C", "C", "C", "Si", "Si", "Si", "Si", "Si", "Si", "Si", "Si", "Si", "C", "C", "C", "C", "C", "C", "C", "C", "C", "Si", "Si", "Si", "Si", "Si", "Si", "Si", "Si", "Si", "Ni", "Ni", "Ni", "Ni", "Ni", "Ni", "Ni", "Ni", "Ni", "Ni", "Ni", "Si", "Si", "Si", "Si", "Si", "Si", "Si", "Si", "Ni", "Ni", "Ni", "Ni", "Ni", "Ni", "Ni", "Ni", "Ni", "Ni", "Ni", "Ni", "Ni", "Ni", "Ni", "Ni", "Si", "Si", "Si", "Si", "Si", "Si", "Si", "Si", "Ni", "Ni", "Ni", "Ni", "Ni", "Ni", "Ni", "Ni", "Ni", "Ni", "Ni", "Ni", "Ni", "Ni", "Ni", "Ni", "Si", "Si", "Si", "Si", "Si", "Si", "Si", "Si", "Ni", "Ni", "Ni", "Ni"], "cartesian_positions_angstrom": [[12.221, 5.677, -15.069], [5.208, 1.626, -15.004], [9.809, 2.403, -15.004], [7.588, 6.395, -14.863], [7.958, 3.954, -14.932], [5.649, 7.965, -14.823], [3.593, 3.396, -14.704], [10.575, 7.381, -14.518], [7.504, 1.606, -14.073], [5.291, 5.602, -14.027], [2.363, 1.55, -13.732], [5.944, 3.41, -13.696], [9.538, 5.397, -13.645], [12.829, 7.468, -13.634], [10.91, 3.641, -12.788], [6.552, 7.195, -12.833], [8.657, 3.154, -12.856], [8.812, 7.352, -12.678], [7.39, 4.962, -12.698], [3.77, 4.534, -12.703], [5.892, 0.879, -12.658], [9.549, 1.166, -12.676], [4.04, 2.231, -12.543], [11.334, 6.189, -12.376], [4.596, 6.484, -11.826], [10.789, 4.391, -10.472], [7.684, 4.432, -10.472], [9.188, 7.112, -10.428], [9.264, 1.74, -10.455], [6.148, 1.696, -10.396], [3.183, 1.804, -10.427], [4.6, 4.396, -10.379], [12.261, 7.107, -10.331], [6.216, 7.133, -10.323], [10.726, 6.184, -9.785], [6.155, 3.511, -9.828], [9.229, 3.535, -9.805], [1.612, 0.918, -9.784], [7.718, 0.881, -9.756], [7.696, 6.187, -9.73], [4.632, 6.209, -9.746], [3.074, 3.56, -9.714], [4.636, 0.854, -9.689], [9.235, 3.546, -7.904], [6.155, 3.533, -7.902], [10.76, 6.201, -7.874], [7.708, 0.883, -7.87], [1.572, 0.9, -7.877], [7.699, 6.2, -7.855], [3.077, 3.553, -7.852], [4.626, 0.87, -7.839], [4.626, 6.218, -7.859], [7.697, 2.66, -7.26], [9.234, 5.312, -7.241], [6.155, 5.309, -7.252], [0.025, 0.004, -7.254], [10.787, 7.977, -7.239], [12.311, 5.334, -7.244], [10.768, 2.666, -7.24], [4.62, 2.658, -7.24], [7.699, 7.979, -7.228], [0.011, -0.001, -5.355], [1.539, 2.662, -5.35], [3.08, 5.33, -5.349], [3.08, -0.006, -5.344], [4.621, 2.661, -5.351], [6.155, 5.318, -5.354], [6.163, -0.009, -5.349], [7.695, 2.662, -5.36], [9.234, 5.32, -5.349], [7.699, 0.885, -4.722], [9.231, 3.547, -4.717], [10.77, 6.211, -4.714], [1.544, 0.887, -4.714], [3.08, 3.551, -4.719], [4.62, 6.215, -4.72], [4.621, 0.883, -4.717], [6.158, 3.547, -4.717], [7.693, 6.209, -4.718], [7.692, 0.888, -2.831], [9.23, 3.553, -2.831], [10.768, 6.217, -2.831], [1.538, 0.888, -2.831], [3.077, 3.553, -2.831], [4.615, 6.217, -2.831], [4.615, 0.888, -2.831], [6.153, 3.553, -2.831], [7.692, 6.217, -2.831], [6.153, 1.776, -2.204], [7.692, 4.441, -2.204], [9.23, 7.105, -2.204], [9.23, 1.776, -2.204], [10.768, 4.441, -2.204], [12.307, 7.105, -2.204], [3.077, 1.776, -2.204], [4.615, 4.441, -2.204], [6.153, 7.105, -2.204], [6.153, 1.776, -0.317], [7.692, 4.441, -0.317], [9.23, 7.105, -0.317], [9.23, 1.776, -0.317], [10.768, 4.441, -0.317], [12.307, 7.105, -0.317], [3.077, 1.776, -0.317], [4.615, 4.441, -0.317], [6.153, 7.105, -0.317], [0.0, 0.0, 0.307], [1.538, 2.664, 0.307], [3.077, 5.329, 0.307], [3.077, 0.0, 0.307], [4.615, 2.664, 0.307], [6.153, 5.329, 0.307], [6.153, 0.0, 0.307], [7.692, 2.664, 0.307], [9.23, 5.329, 0.307], [0.0, 0.0, 2.2], [1.538, 2.664, 2.2], [3.077, 5.329, 2.2], [3.077, 0.0, 2.2], [4.615, 2.664, 2.2], [6.153, 5.329, 2.2], [6.153, 0.0, 2.2], [7.692, 2.664, 2.2], [9.23, 5.329, 2.2], [6.153, 1.776, 2.831], [7.692, 4.441, 2.831], [9.23, 7.105, 2.831], [9.23, 1.776, 2.831], [10.768, 4.441, 2.831], [12.307, 7.105, 2.831], [3.077, 1.776, 2.831], [4.615, 4.441, 2.831], [6.153, 7.105, 2.831], [6.151, 1.777, 4.72], [7.687, 4.438, 4.7], [9.239, 7.108, 4.727], [9.225, 1.768, 4.705], [10.775, 4.448, 4.722], [12.301, 7.102, 4.727], [3.086, 1.784, 4.72], [4.615, 4.447, 4.72], [6.146, 7.103, 4.71], [7.681, 0.88, 5.352], [9.228, 3.548, 5.301], [10.774, 6.219, 5.401], [1.542, 0.89, 5.314], [3.083, 3.566, 5.36], [4.604, 6.219, 5.368], [4.622, 0.889, 5.368], [6.152, 3.556, 5.345], [7.691, 6.214, 5.311], [9.226, 3.525, 7.156], [7.673, 6.216, 7.171], [1.558, 0.898, 7.178], [6.153, 3.56, 7.234], [7.667, 0.884, 7.243], [3.08, 3.57, 7.257], [4.618, 0.884, 7.271], [4.602, 6.214, 7.272], [10.776, 6.217, 7.331], [9.2, 5.294, 7.799], [1.545, 2.67, 7.799], [7.687, 2.658, 7.81], [7.684, 7.98, 7.817], [0.016, 0.028, 7.818], [6.149, 5.337, 7.836], [4.617, 2.675, 7.861], [6.144, 0.007, 7.981], [3.083, 5.319, 7.998], [9.009, 5.105, 9.614], [0.199, 0.302, 9.636], [10.496, 2.662, 9.664], [7.976, 2.614, 9.672], [7.536, 7.682, 9.684], [6.293, 5.632, 9.702], [4.636, 2.698, 9.715], [6.041, 0.146, 9.934], [3.197, 5.184, 9.965], [4.147, 0.94, 10.998], [2.975, 3.033, 11.101], [6.248, 2.302, 11.133], [7.608, 4.359, 11.139], [5.075, 4.418, 11.146], [9.046, 6.59, 11.188], [4.82, 6.76, 11.205], [8.03, 0.826, 11.194], [10.303, 4.406, 11.235], [11.546, 6.65, 11.509], [1.618, 0.976, 11.245], [9.122, 2.521, 12.34], [6.913, 6.299, 12.366], [5.738, 0.448, 12.482], [3.194, 4.804, 12.527], [6.364, 3.855, 13.105], [3.226, 1.535, 13.064], [13.283, 7.877, 13.174], [10.106, 5.633, 13.196], [10.976, 3.251, 13.413], [8.623, 7.346, 13.502], [7.245, 1.772, 13.487], [4.945, 5.769, 13.511], [8.646, 3.995, 14.021], [6.28, 7.972, 13.894], [11.265, 7.421, 14.255], [4.275, 3.465, 14.132], [11.9, 5.172, 14.78], [5.021, 1.238, 14.689], [9.359, 1.702, 14.699], [7.052, 5.714, 14.712], [4.232, 7.3, 15.44], [6.497, 3.307, 15.371], [9.558, 5.917, 15.451], [2.67, 1.904, 15.355], [10.359, 3.603, 15.674], [8.014, 7.629, 15.681], [4.874, 5.122, 15.725], [7.187, 1.148, 15.732], [11.562, 6.408, 16.621], [4.638, 2.408, 16.57], [7.882, 4.759, 16.574], [0.986, 0.785, 16.573], [3.136, 4.031, 16.911], [5.428, 0.05, 16.876], [8.568, 2.636, 16.872], [6.253, 6.642, 16.884], [10.091, 4.782, 17.64], [3.165, 0.814, 17.612], [8.074, 0.27, 17.632], [5.779, 4.271, 17.61], [4.121, 5.995, 18.05], [6.417, 2.0, 18.001], [1.496, 2.493, 18.036], [8.439, 6.496, 18.024], [1.01, 0.122, 18.851], [7.938, 4.105, 18.831], [11.061, 6.727, 18.913], [4.13, 2.761, 18.867], [2.585, 4.475, 19.173], [4.887, 0.454, 19.15], [6.32, 5.94, 19.124], [8.634, 1.939, 19.135], [13.099, 7.154, 20.026], [6.14, 3.194, 19.945], [9.33, 5.591, 19.917], [2.43, 1.576, 19.875], [4.644, 4.85, 20.222], [6.936, 0.823, 20.162], [9.949, 3.437, 20.197], [7.659, 7.403, 20.206]]}}], "notes_on_the_results": {"notes": ["the search could add or remove atoms at the chemical potentials given, as if from a reservoir, and the interface energy includes what that gained; had the two crystals been their only source, with pure elements left over, the same cells would give 2.20 J/m², or less if those elements reacted in turn"]}, "run_times": ["structure search with the learned potential PET-MAD (249 atoms): 1,041 s on 16 vCPUs (Intel Xeon).", "r²SCAN relaxation in our DFT code (249 atoms): 251 s on 16 vCPUs (Intel Xeon).", "r²SCAN single point in our DFT code (249 atoms): 4,531 s on 16 vCPUs (AMD EPYC)."]}